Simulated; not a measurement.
{"material": "amorphous SiO₂/largely crystalline HfO₂ with an oxide layer of 50% Na and 50% Nb", "family": "dipole layers between amorphous silica and largely crystalline hafnia", "design": {"dopant": "Na", "codopant": "Nb", "share": 50}, "added_cations_1e14_per_cm2": {"Na": 3.63, "Nb": 3.63}, "method": "Learned potentials made this structure. NEP89 quenched the two films, and PET-MAD relaxed them, and then, with every mass set to 25 u, melted the middle of the stack at 5000 K, held it at 3200 K for 4.5 ps, cooled it to 1400 K in 9 ps and then to 100 K, and relaxed it. r²SCAN at 500 eV (PAW, Γ point, dipole correction) then relaxed it for up to 12 steps, towards 0.12 eV/Å. Atoms tagged 0 stayed where the potentials put them, and those tagged 2 moved as one body. The undoped stacks' and crystalline oxides' values were calculated beforehand in the DFT code, with the same PAW files. A threshold shift is the vacuum step of a blank, which is the same stack with a layer of HfO₂, less this stack's.", "check_against_measurements": "This method missed its check: for six elements, differences between mean shifts were 0.32 V off, where 0.25 was allowed and predicting no change gives 0.44. That supports a large change's direction, and not its size. The other quantities are unchecked. No measured shift was compared for Na. No measured shift was compared for Nb.", "limits": "There is no silicon channel, gate metal or fixed charge, and the layer was put at the interface by hand. The potentials have no explicit long-range electrostatics. PET-MAD's energies favour large dipoles more than r²SCAN's do, so it probably exaggerates differences between layers. The slab's free faces can set its gap. The melt's height is fixed by an assumed volume for each oxide, which the added thickness mostly repeats.", "note": "This is one small glass. Its step scatters from glass to glass by 0.6 to 1.2 V, depending on the layer, so only the mean of many is a prediction. A state's shares are as the DFT code divides it among the atoms, and another division would give other shares.", "zero_of_the_shifts": "The blank only adds HfO₂ to HfO₂, which should shift nothing, yet its vacuum step lies 0.26 ± 0.05 V from that of the stack with no layer, for an unknown cause. So the zero of these shifts is unsure by about that much, and those from the blank were mostly more negative than the measured ones.", "threshold_shift_of_all_cells_V": {"mean": -1.181, "standard_error": 0.086, "cells": 126, "mean_from_the_stack_with_no_layer": -0.92}, "r2SCAN": {"vacuum_step_hafnia_less_silica_eV": -1.041, "slab_gap_eV": 2.807, "highest_filled_state_shares": {"Si": 0.05, "O": 0.94, "Hf": 0.0, "Nb": 0.0, "Na": 0.01}, "lowest_empty_state_shares": {"Si": 0.0, "O": 0.29, "Hf": 0.05, "Nb": 0.66, "Na": 0.0}, "threshold_shift_V": -0.499, "largest_force_left_eV_per_angstrom": 0.043, "dopants": {"Na": {"effective_coordination_number": 3.76, "oxygen_bond_angstrom": 2.387, "share_of_its_oxygens_on_Si": 0.93, "share_of_its_oxygens_on_Hf": 0.33}, "Nb": {"effective_coordination_number": 4.68, "oxygen_bond_angstrom": 1.946, "share_of_its_oxygens_on_Si": 0.24, "share_of_its_oxygens_on_Hf": 0.86}}, "Si_O_Si_bridges": 41, "oxygens_on_one_Si": 14, "O_O_bonds": 0}, "structure_from_the_learned_potentials": {"cell_angstrom": [10.5, 10.5, 29.0], "elements": "Si O Si O O O O Si Si Si O Si Si O O O O O Si O O O Si Si O O Si O O Si Si O Si O O O O O Si O O Si O O O O O Si Si O O O O Si Si O O O O O O Si Si O O O O Si O Si O O O Hf Hf O Hf Hf O Hf Hf O O O O O O O O O Hf Hf Hf O O O O O O O Hf Hf Hf Hf O O O O Hf O O O Hf O O Hf O O O O O Hf O O O O O Hf O O O O Hf O Hf Hf Hf Hf O O O O O Hf Nb Nb O O Na Na Nb O Nb O O O O O O Na Na O O O", "tags": "11111001000011011001110101010110000100111000010100101100000111001011101122211121121121111122211112121112121211111212221211212212111211111211122111111111111111111111", "positions_angstrom": [[6.33, 7.015, 9.576], [10.23, 0.684, 13.415], [1.805, 4.292, 10.493], [3.055, 3.972, 13.837], [7.199, 0.448, 9.791], [4.228, 0.771, 6.022], [3.615, 0.023, 8.376], [10.293, 6.335, 10.186], [8.544, 1.323, 6.138], [1.654, 8.799, 6.642], [7.317, 7.693, 6.119], [6.32, 3.353, 6.174], [7.708, 6.067, 11.895], [7.074, 3.111, 10.184], [10.498, 6.438, 8.563], [6.317, 6.268, 11.044], [7.586, 4.544, 12.399], [3.289, 8.769, 6.473], [4.272, 9.977, 6.991], [6.69, 8.517, 9.879], [2.269, 3.043, 11.332], [10.147, 6.066, 13.273], [1.027, 1.058, 5.853], [5.734, 2.969, 9.253], [3.034, 5.487, 8.039], [4.525, 2.12, 10.033], [7.544, 6.204, 6.761], [0.642, 7.413, 11.064], [8.376, 9.32, 8.002], [3.394, 2.408, 14.127], [7.306, 3.022, 11.838], [3.107, 3.1, 7.148], [0.102, 6.146, 6.983], [7.594, 2.522, 5.589], [7.888, 10.376, 5.722], [8.752, 2.313, 12.116], [9.104, 5.886, 6.454], [1.35, 9.315, 8.184], [3.248, 1.781, 11.008], [9.877, 0.296, 9.734], [0.36, 4.914, 10.795], [2.081, 4.222, 7.683], [1.308, 1.248, 7.458], [0.946, 4.78, 6.676], [2.177, 1.953, 5.075], [8.763, 6.349, 10.666], [8.712, 1.345, 7.782], [6.904, 9.766, 10.879], [7.343, 9.203, 6.722], [6.665, 4.953, 6.181], [6.12, 2.265, 12.515], [1.139, 9.95, 5.595], [5.637, 10.088, 11.794], [4.014, 5.609, 9.27], [8.544, 0.18, 8.906], [5.803, 9.532, 7.114], [6.145, 2.661, 7.652], [0.892, 7.412, 6.333], [7.179, 6.339, 8.34], [7.847, 7.058, 13.166], [1.46, 3.643, 9.035], [9.696, 2.223, 13.484], [2.012, 0.276, 8.57], [4.918, 3.121, 5.337], [3.021, 5.386, 10.562], [10.025, 1.533, 5.493], [2.178, 0.778, 10.172], [0.735, 7.196, 12.732], [5.117, 4.464, 9.212], [3.613, 2.255, 5.848], [4.739, 7.024, 9.206], [3.727, 1.181, 17.18], [1.987, 9.507, 22.076], [8.993, 7.836, 23.207], [0.254, 5.399, 21.598], [5.416, 6.662, 17.703], [8.979, 2.493, 20.958], [8.74, 2.367, 16.887], [9.003, 4.41, 22.104], [3.812, 5.236, 17.92], [5.498, 7.726, 19.415], [7.244, 6.591, 23.334], [3.753, 3.474, 20.585], [3.706, 6.143, 19.723], [5.491, 1.444, 22.781], [1.858, 9.708, 18.345], [8.248, 9.468, 11.739], [1.978, 4.272, 18.306], [0.075, 6.142, 15.679], [7.076, 3.554, 16.581], [3.734, 0.108, 22.614], [7.235, 0.108, 22.625], [5.491, 7.844, 23.2], [3.601, 8.644, 19.793], [0.901, 3.92, 16.104], [0.31, 6.131, 19.634], [0.187, 0.825, 20.707], [3.746, 9.03, 23.917], [7.252, 0.03, 14.145], [8.994, 1.44, 22.797], [7.21, 0.162, 18.866], [1.17, 4.774, 14.279], [2.067, 2.49, 17.045], [3.754, 5.403, 21.597], [5.489, 4.196, 18.352], [1.993, 1.444, 22.779], [7.254, 6.116, 19.632], [1.982, 6.937, 21.4], [7.253, 5.305, 17.672], [3.746, 0.919, 20.782], [7.261, 3.48, 20.578], [2.071, 6.465, 13.263], [2.009, 2.535, 20.968], [5.504, 4.416, 22.094], [7.499, 5.977, 15.745], [0.233, 0.106, 22.624], [5.484, 6.936, 21.394], [3.743, 6.589, 23.337], [3.767, 3.702, 16.577], [0.239, 9.026, 23.925], [7.148, 1.077, 17.042], [8.948, 9.672, 13.552], [7.233, 9.029, 23.925], [7.276, 8.709, 19.753], [2.003, 4.414, 22.095], [0.244, 6.585, 23.343], [7.228, 0.91, 20.793], [7.259, 5.4, 21.596], [0.234, 3.442, 20.612], [5.511, 1.638, 19.018], [9.153, 4.183, 17.821], [5.493, 9.509, 22.065], [5.409, 2.476, 17.056], [5.429, 9.612, 18.448], [0.302, 5.355, 17.62], [9.016, 7.717, 19.455], [5.511, 2.52, 20.968], [1.99, 7.839, 23.205], [2.234, 1.774, 15.041], [9.013, 6.735, 17.761], [8.906, 1.685, 18.995], [8.996, 6.933, 21.399], [8.987, 9.503, 22.079], [3.721, 0.159, 18.88], [0.234, 0.227, 18.806], [5.545, 0.499, 13.553], [8.998, 2.417, 14.919], [0.208, 1.299, 17.177], [4.15, 5.706, 12.714], [9.828, 2.526, 9.951], [1.948, 7.726, 19.46], [0.327, 8.665, 19.872], [8.893, 6.747, 14.887], [4.874, 2.068, 14.786], [2.067, 6.864, 17.796], [0.36, 8.657, 13.276], [8.905, 8.523, 15.251], [3.55, 1.453, 12.614], [9.141, 9.72, 18.423], [0.535, 9.859, 11.229], [2.058, 10.028, 14.594], [0.309, 3.361, 13.279], [4.383, 9.895, 14.282], [1.953, 1.668, 19.044]]}, "structure_after_r2SCAN": {"cell_angstrom": [10.5, 10.5, 29.0], "elements": "Si O Si O O O O Si Si Si O Si Si O O O O O Si O O O Si Si O O Si O O Si Si O Si O O O O O Si O O Si O O O O O Si Si O O O O Si Si O O O O O O Si Si O O O O Si O Si O O O Hf Hf O Hf Hf O Hf Hf O O O O O O O O O Hf Hf Hf O O O O O O O Hf Hf Hf Hf O O O O Hf O O O Hf O O Hf O O O O O Hf O O O O O Hf O O O O Hf O Hf Hf Hf Hf O O O O O Hf Nb Nb O O Na Na Nb O Nb O O O O O O Na Na O O O", "tags": "11111001000011011001110101010110000100111000010100101100000111001011101122211121121121111122211112121112121211111212221211212212111211111211122111111111111111111111", "positions_angstrom": [[6.294, 7.018, 9.543], [9.978, 0.347, 13.249], [1.799, 4.259, 10.48], [2.911, 3.708, 13.864], [7.181, 0.461, 9.751], [4.228, 0.771, 6.022], [3.615, 0.023, 8.376], [10.268, 6.265, 10.177], [8.544, 1.323, 6.138], [1.654, 8.799, 6.642], [7.317, 7.693, 6.119], [6.32, 3.353, 6.174], [7.686, 6.034, 11.884], [7.0, 3.088, 10.201], [10.498, 6.438, 8.563], [6.314, 6.344, 11.041], [7.477, 4.514, 12.385], [3.289, 8.769, 6.473], [4.272, 9.977, 6.991], [6.575, 8.552, 9.7], [2.322, 3.036, 11.315], [10.005, 5.799, 13.255], [1.027, 1.058, 5.853], [5.696, 2.946, 9.241], [3.034, 5.487, 8.039], [4.493, 2.073, 9.991], [7.544, 6.204, 6.761], [0.587, 7.297, 11.128], [8.376, 9.32, 8.002], [3.235, 2.13, 14.064], [7.18, 2.976, 11.852], [3.107, 3.1, 7.148], [0.102, 6.146, 6.983], [7.594, 2.522, 5.589], [7.888, 10.376, 5.722], [8.588, 2.195, 12.068], [9.104, 5.886, 6.454], [1.35, 9.315, 8.184], [3.224, 1.727, 10.964], [9.862, 0.284, 9.756], [0.326, 4.827, 10.773], [2.081, 4.222, 7.683], [1.308, 1.248, 7.458], [0.946, 4.78, 6.676], [2.177, 1.953, 5.075], [8.738, 6.258, 10.642], [8.712, 1.345, 7.782], [6.825, 9.732, 10.757], [7.343, 9.203, 6.722], [6.665, 4.953, 6.181], [5.984, 2.236, 12.545], [1.139, 9.95, 5.595], [5.531, 10.07, 11.628], [3.988, 5.597, 9.288], [8.544, 0.18, 8.906], [5.803, 9.532, 7.114], [6.145, 2.661, 7.652], [0.892, 7.412, 6.333], [7.179, 6.339, 8.34], [7.886, 7.055, 13.15], [1.472, 3.615, 9.024], [9.548, 1.904, 13.377], [2.012, 0.276, 8.57], [4.918, 3.121, 5.337], [2.978, 5.39, 10.565], [10.025, 1.533, 5.493], [2.133, 0.762, 10.155], [0.62, 6.949, 12.781], [5.078, 4.442, 9.236], [3.613, 2.255, 5.848], [4.705, 7.002, 9.196], [3.485, 0.695, 17.002], [1.749, 9.013, 21.883], [8.755, 7.342, 23.013], [0.016, 4.905, 21.405], [5.179, 6.184, 17.502], [8.739, 2.005, 20.782], [8.518, 1.93, 16.748], [8.765, 3.916, 21.91], [3.592, 4.754, 17.772], [5.262, 7.243, 19.224], [7.006, 6.097, 23.141], [3.518, 2.994, 20.383], [3.497, 5.684, 19.55], [5.254, 0.95, 22.587], [1.629, 9.207, 18.172], [8.116, 9.291, 11.62], [1.745, 3.786, 18.19], [0.002, 5.805, 15.624], [6.848, 3.102, 16.408], [3.496, -0.386, 22.42], [6.998, -0.386, 22.432], [5.253, 7.35, 23.006], [3.376, 8.182, 19.635], [0.681, 3.495, 15.966], [0.034, 5.668, 19.448], [-0.049, 0.324, 20.515], [3.508, 8.536, 23.723], [7.128, -0.204, 14.037], [8.756, 0.946, 22.603], [6.97, -0.33, 18.68], [0.995, 4.437, 14.196], [1.827, 2.026, 16.895], [3.516, 4.908, 21.403], [5.271, 3.726, 18.193], [1.755, 0.95, 22.585], [7.056, 5.641, 19.414], [1.744, 6.443, 21.206], [7.016, 4.855, 17.436], [3.5, 0.438, 20.599], [7.022, 2.99, 20.394], [1.943, 6.172, 13.27], [1.775, 2.048, 20.782], [5.266, 3.922, 21.9], [7.31, 5.57, 15.518], [-0.005, -0.388, 22.43], [5.246, 6.442, 21.201], [3.506, 6.095, 23.144], [3.519, 3.224, 16.463], [0.001, 8.532, 23.732], [6.923, 0.63, 16.88], [8.74, 9.282, 13.48], [6.995, 8.535, 23.732], [7.037, 8.225, 19.579], [1.765, 3.92, 21.902], [0.006, 6.091, 23.15], [6.998, 0.419, 20.602], [7.021, 4.906, 21.403], [-0.006, 2.949, 20.429], [5.265, 1.138, 18.85], [8.918, 3.742, 17.667], [5.255, 9.015, 21.871], [5.188, 2.017, 16.91], [5.195, 9.12, 18.257], [0.097, 4.877, 17.482], [8.772, 7.231, 19.253], [5.272, 2.03, 20.788], [1.752, 7.345, 23.012], [2.06, 1.405, 14.881], [8.783, 6.318, 17.486], [8.692, 1.198, 18.818], [8.759, 6.439, 21.205], [8.749, 9.009, 21.886], [3.49, -0.323, 18.698], [-0.009, -0.268, 18.628], [5.444, 0.306, 13.435], [8.874, 2.107, 14.819], [-0.018, 0.805, 16.998], [4.054, 5.448, 12.823], [9.767, 2.51, 10.02], [1.719, 7.274, 19.287], [0.076, 8.195, 19.694], [8.79, 6.486, 14.964], [4.704, 1.754, 14.734], [1.856, 6.388, 17.648], [0.236, 8.372, 13.402], [8.712, 8.256, 15.312], [3.466, 1.298, 12.542], [8.894, 9.232, 18.242], [0.447, 9.77, 11.284], [2.028, 9.637, 14.581], [0.222, 2.995, 13.162], [4.303, 9.631, 14.077], [1.714, 1.165, 18.866]]}, "run_times": ["melt and quench of 2 cells with the learned potential PET-MAD, 64 runs (164 atoms): 2,143 to 8,063 s each on 4 vCPUs (AMD EPYC, Intel Xeon).", "r²SCAN relaxation, 127 runs (164 atoms): 98 to 1,112 s each on 16 vCPUs (AMD EPYC, Intel Xeon).", "HSE06 single point, 3 runs (164 atoms): 463 to 929 s each on 16 vCPUs (AMD EPYC, Intel Xeon)."]}